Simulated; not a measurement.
{"formula": "InTeSe", "space_group": "P2_1/c", "property": "effective masses", "method": {"name": "r²SCAN+rVV10 without spin–orbit coupling or phonons, as the bare bands' conductivity masses, averaged over each edge's carriers at 300 K", "program": "The DFT code and BoltzTraP2 26.3.1", "known_error": "In our tests against HSE06 with spin–orbit coupling, r²SCAN's mean masses were 8% off for the electrons of 12 semiconductors and 13% off for the holes of nine, which were mostly too light."}, "notes": ["The layers lie in the bc plane.", "A carrier's mass is the harmonic mean over directions.", "The distance to the next band is the least at one k-point, among the states within 0.1 eV of the edge.", "Spin–orbit coupling on its heavy atoms can change the masses markedly.", "Coordinates of k are in the reciprocal axes of the conventional cell.", "The remaining notes are on the crystal's structure and ground state.", "Without spin–orbit coupling, a narrow gap in r²SCAN+rVV10 of a compound of Sb, Te, Hg or Tl can be too wide as well as too narrow."], "structure": {"cell": {"a": 8.142, "b": 6.38, "c": 7.414, "beta": 107.22}, "sites": [["In", "4e", 0.1875, 0.159, 0.3659], ["Te", "4e", 0.357, 0.0284, 0.7305], ["Se", "4e", 0.0991, 0.6417, 0.6013]], "relaxed_in": "r²SCAN+rVV10", "starting_structure": "a calculated one from the Alexandria database"}, "values": {"electron_mass_mₑ": 0.32, "electron_masses_by_direction_mₑ": {"along b": 0.25, "at 4° from the normal to the bc plane": 0.29, "at 4° from c": 0.49}, "electron_mass_within_layers_mₑ": 0.33, "electron_density_of_states_mass_mₑ": 0.73, "effective_density_of_conduction_states_at_300_K_per_cm3": 1.6e+19, "conduction_bottom_at": "near k = (0, 0.19, 0)", "distance_to_the_next_conduction_band_eV": 0.0, "hole_mass_mₑ": 0.47, "hole_masses_by_direction_mₑ": {"along b": 0.23, "at 6° from the normal to the bc plane": 0.73, "at 6° from c": 1.5}, "hole_mass_within_layers_mₑ": 0.4, "hole_density_of_states_mass_mₑ": 1.6, "effective_density_of_valence_states_at_300_K_per_cm3": 4.9e+19, "valence_top_at": "near k = (0.5, 0.48, −0.04)", "distance_to_the_next_valence_band_eV": 0.0}, "ground_state": {"method": "r²SCAN+rVV10", "program": "dft", "energy_above_hull_meV_per_atom": 105, "magnetic_order": "none"}, "run_times": {"this_property": ["r²SCAN+rVV10 single point with band energies, 6 runs (12 atoms, 24 k-points): from 10 s (bands at 48 k-points) to 24 s (bands at 320 k-points) on 16 vCPUs (AMD EPYC), summing to 2.0 min.", "r²SCAN+rVV10 single point with band energies (12 atoms, 24 k-points, bands at 2 k-points): 10 s on 4 vCPUs (AMD EPYC).", "BoltzTraP2, band interpolation and Boltzmann transport (12 atoms, 4 bands, 802 irreducible k-points): 22 s on 4 vCPUs (AMD EPYC).", "Together these used 34 vCPU-minutes."]}}